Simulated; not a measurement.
{"formula": "Sr3Fe3TaSi2O14", "space_group": "P321", "property": "relaxed structure and formation energy", "method": {"name": "r²SCAN+U (U = 2.5 eV on Fe)", "program": "dft", "known_error": "On oxides and halides with a U in our tests, it missed measured formation enthalpies by 0.03 eV per atom and volumes by 1% on average. Its competing phases and elements may have used any of our builds. Put on one zero, their energies agreed within 0.13 meV per atom in nine of ten, but about one magnetic run in fifty ended in another state."}, "notes": ["A learned potential took the relaxation's first steps, and DFT finished it. No distortion of lower symmetry was looked for, except any that an order of spins or orbitals brings, so the crystal may be unstable against one.", "The values with spin–orbit coupling rest on a further run, with no atom moved and the spins started along c. All the others leave it out.", "The hull is built from a list of measured and predicted phases of these elements, in the same method. Most of those were relaxed by a learned potential and then loosely by DFT, which in a few left the potential's cell as it was.", "The energies of the metals with a U, and of O₂, F₂ and Cl₂, each have a shift that is fitted to measured formation enthalpies.", "A label such as O1 counts that element's sites, in the structure's order.", "Our list of phases has no other structure of this formula, so none was compared.", "In our tests on oxides, the gap in r²SCAN with a U missed measured ones by 0.5 eV on average, and was about as often too wide as too narrow.", "r²SCAN+U can choose the wrong magnetic order, or give one to a crystal that really has none."], "caution": "Some of these results are doubtful; see the notes after them.", "values": {"formation_energy_eV_per_atom": -2.825, "energy_above_hull_meV_per_atom": 10, "band_gap_eV": 3.02, "gap_is_direct": false, "least_direct_gap_eV": 3.19, "density_g_per_cm3": 4.79, "volume_Å3_per_atom": 13.43, "magnetic_order": "ferrimagnetic", "kind_of_order_is_decided_in_this_method": false, "net_moment_μB_per_formula_unit": 5.0, "formation_energy_with_spin_orbit_eV_per_atom": -2.824, "band_gap_with_spin_orbit_eV": 3.02, "dimensions_of_bonding": 3, "is_polar": false, "nearest_neighbours_Å": {"Si–O": 1.6, "Fe–O": 1.87, "Ta–O": 1.98, "Sr–O": 2.5}, "neighbours": {"Sr": "8 O at 2.50 to 2.93 Å", "Fe": "4 O (2 at 1.87 and 2 at 1.91 Å) [FeO₄ tetrahedron, angles 103 to 129°]", "Ta": "6 O at 1.98 Å [TaO₆ octahedron, angles 85 to 100°]", "Si": "4 O (1 at 1.60 and 3 at 1.65 Å) [SiO₄ tetrahedron, angles 104 to 114°]", "O1": "1 Si at 1.60 Å and 3 Sr at 2.74 Å", "O2": "1 Fe at 1.87 Å, 1 Ta at 1.98 Å (Fe–O–Ta 118°) and 1 Sr at 2.50 Å", "O3": "1 Si at 1.65 Å, 1 Fe at 1.91 Å (Si–O–Fe 128°) and 2 Sr at 2.55 and 2.93 Å"}, "shortest_distances_of_other_pairs_Å": {"Fe–Si": 3.19, "Fe–Ta": 3.3, "Sr–Si": 3.42, "Sr–Ta": 3.58, "Fe–Fe": 3.59, "Sr–Fe": 3.71}, "lowest_mixture_of_other_formulas": [{"formula": "SrSiO3", "space_group": "C2/c", "share_of_atoms": 0.435, "formation_energy_eV_per_atom": -3.359, "structure_is_from": "the Materials Project"}, {"formula": "Fe2O3", "space_group": "R-3c", "share_of_atoms": 0.29, "formation_energy_eV_per_atom": -1.703, "structure_is_from": "the Materials Project"}, {"formula": "Sr2FeTaO6", "space_group": "P2_1/c", "share_of_atoms": 0.145, "formation_energy_eV_per_atom": -3.023, "structure_is_from": "the Materials Project"}, {"formula": "SrTa2O6", "space_group": "Pnma", "share_of_atoms": 0.13, "formation_energy_eV_per_atom": -3.395, "structure_is_from": "the Materials Project"}], "energy_above_that_mixture_meV_per_atom": 10}, "structure": {"cell": {"a": 8.33, "c": 5.141}, "sites": [["Sr", "3e", 0.43, 0, 0], ["Fe", "3f", 0.751, 0, 0.5], ["Ta", "1a", 0, 0, 0], ["Si", "2d", "1/3", "2/3", 0.4606], ["O", "2d", "1/3", "2/3", 0.7718], ["O", "6g", 0.0859, 0.2191, 0.77], ["O", "6g", 0.1671, 0.6922, 0.3288]], "relaxed_in": "r²SCAN+U (U = 2.5 eV on Fe)", "before_relaxation": {"source": "a calculated one from the Materials Cloud three-dimensional crystals database, as copied in the data set Massive Atomic Diversity", "space_group": "P321", "cell": {"a": 8.301, "c": 5.122}, "sites": [["Sr", "3e", 0.4301, 0, 0], ["Fe", "3f", 0.7515, 0, 0.5], ["Ta", "1a", 0, 0, 0], ["Si", "2d", "1/3", "2/3", 0.4618], ["O", "2d", "1/3", "2/3", 0.7759], ["O", "6g", 0.0878, 0.2212, 0.7713], ["O", "6g", 0.1658, 0.692, 0.3263]]}}, "notes_on_the_results": {"notes": ["Through its 8 O, Sr shares edges with 4 Sr, 1 Ta and 2 Si, and corners with 6 Fe and 2 Si. Through its 4 O, Fe shares corners with 6 Sr, 2 Ta and 2 Si. Through its 6 O, Ta shares edges with 3 Sr, and corners with 6 Fe. Through its 4 O, Si shares edges with 3 Sr, and corners with 3 Sr and 3 Fe.", "The formation energy is relative to fcc Sr (ferromagnetic in r²SCAN, unlike the real metal; the moments lower that metal by about 8 meV per Sr atom), Fe's fitted energy, bcc Ta, diamond Si and O₂'s fitted energy.", "The magnetic order is undecided, since most of the net moment is that of Fe spins, alone or in chains or layers, on which the other spins' couplings largely cancel, and no order was obtained that differs only in that these alternate.", "A non-collinear magnetic order, of which none was calculated, is likely to be lower.", "In its magnetic order, a distortion shifts atoms by up to 0.01 Å, which is averaged out in the structure that is given.", "Occupations of the d shells' natural orbitals, out of 1 for each spin, with U = 2.5 eV on Fe: Fe, majority 1.00 × 2, 0.99 × 3 and minority 0.23, 0.20, 0.18, 0.11, 0.10.", "The band gap runs from the top of the valence bands at L in the majority spin to the bottom of the conduction bands at M in the other. The least direct gap within one spin lies at L."]}, "run_times": {"relaxation_and_ground_state": ["The learned potential PET-OMat, first guess at the structure, which DFT may not use (23 atoms): 8 s on 4 vCPUs (AMD EPYC).", "r²SCAN+U single point, 7 runs (23 atoms): from 15 s (36 k-points, light settings) to 32 s (36 k-points, spin-polarised, light settings) on 4 vCPUs (AMD EPYC), summing to 3.1 min.", "r²SCAN+U single point, 10 runs (spin-polarised): from 17 s (46 atoms, 18 k-points, light settings) to 1.8 min (46 atoms, 100 k-points) on 16 vCPUs (AMD EPYC), summing to 6.7 min.", "r²SCAN+U relaxation, 3 runs (spin-polarised): from 18 s (23 atoms, 36 k-points, 4 steps) to 3.8 min (46 atoms, 100 k-points, 5 steps) on 16 vCPUs (AMD EPYC), summing to 5.4 min.", "r²SCAN+U single point with band energies, 3 runs (23 atoms, spin-polarised): from 14 s (24 k-points, bands at 17 k-points) to 92 s (200 k-points, bands at 90 k-points) on 16 vCPUs (AMD EPYC), summing to 2.5 min.", "r²SCAN+U+SOC single point with band energies (23 atoms, 24 k-points, bands at 17 k-points): 1.8 min on 16 vCPUs (AMD EPYC).", "Together these used 4.6 vCPU-hours."]}}